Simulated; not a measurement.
{"material": "amorphous Al₀.₈Ba₀.₂O₁.₄ on 4H-SiC", "family": "amorphous insulators on GaN and silicon carbide", "design": {"channel": "4H-SiC", "host": "Al", "guest": "Ba", "share": 0.2, "nitrogen": 0}, "what": "one cell of amorphous Al₀.₈Ba₀.₂O₁.₄", "formula": "Al40Ba10O70", "method": "Quenched from the melt with the learned potential PET-MAD, which also gave the vibrations, and relaxed with its cell in r²SCAN (our DFT code). The gap with vibrations is from one snapshot, so its difference from the gap at rest is noisy. A gap is at Γ. It passes over one filled level for every 20 anions, and up to as many empty ones that are spread over fewer than ten atoms. Our DFT code is version 0.2.0, and VASP is version 6.6.1, in our patched build r10. PET-MAD gives forces in two ways, as the gradient of its energy and by a quicker direct prediction, which needn't agree with it. This cell was quenched with the gradient, and the glasses in the method's own check against measurements with the direct forces. The optical permittivity is from r²SCAN in VASP.", "check_against_measurements": {"summary": "Barriers for holes were compared with 18 photoemission values from three groups, mostly of simple oxides on GaN. A change of insulator within one group's values was 0.63 eV off, against 1.03 eV for predicting no change, but among the metal oxides alone it was hardly better than predicting no change. Barriers for electrons failed the same check (1.6 eV off, no better than no change), and oxynitrides, the interface's own dipole and the other properties are unchecked.", "properties": {"barrier for holes": {"bar": "missed, with an error in a change of 0.63 eV, where 0.5 was allowed and predicting no change gives 1.03", "least_change_taken_as_resolved": "0.65 eV"}}, "failed": {"barrier for electrons": "an error in a change of 1.63 eV, against a bar of 0.50 and 1.60 for predicting no change"}}, "known_limit": "Against 12 measured cases on GaN and SiC, ten of this method's conduction edges were within about 0.8 eV, as often high as low. MgO's was about 3 eV too low, and that of an oxide of Al and Ti 1.5 eV too high. So a change in the barrier for electrons between insulators was no better than predicting none.", "caveats": ["By our own rule, a cell is partly crystallised if its cations' strongest Bragg peak is over half a perfect crystal's. Glassy ones have 0.15 to 0.4 of it, and some lie between.", "The hybrid's gaps of these glasses can miss those of real films by about 2 eV either way. Silica's is 9.9 eV against a measured 8.9 (Afanas'ev and Stesmans, 2000), and MgO's barriers on GaN are 2.3 eV for holes and 0.1 for electrons, against a measured 1.2 and 2.8 (Supardan and colleagues, 2019)."], "quench_ps": 13.8, "partly_crystallised": false, "density_g_cm3": 3.478, "optical_permittivity_zz": 2.683, "gap_ev": {"r2scan": 4.323, "hse06": 5.358, "dielectric_dependent_pbe0": 7.268, "dielectric_dependent_pbe0_with_vibrations": 7.043}, "cations": {"Al": {"anions_around": 4.15, "median_bond_angstrom": 1.774}, "Ba": {"anions_around": 6.8, "median_bond_angstrom": 2.802}}, "largest_force_left_ev_angstrom": 0.031, "structure_from_learned_potential": {"lattice_angstrom": [[11.947, 0.0, 0.0], [0.0, 11.947, 0.0], [0.0, 0.0, 11.947]], "sites_fractional": [["Al", 0.6188, 0.1969, 0.5295], ["O", 0.5421, 0.0415, 0.819], ["Al", 0.9403, 0.8881, 0.137], ["O", 0.3041, 0.5239, 0.6379], ["O", 0.6805, 0.5413, 0.6593], ["O", 0.4043, 0.8706, 0.8795], ["O", 0.0444, 0.589, 0.2318], ["Al", 0.9427, 0.483, 0.9945], ["O", 0.2861, 0.517, 0.392], ["Al", 0.9969, 0.9616, 0.7132], ["O", 0.1319, 0.6665, 0.5418], ["Ba", 0.1686, 0.8454, 0.9102], ["O", 0.2791, 0.5074, 0.1111], ["O", 0.2535, 0.4632, 0.8404], ["Al", 0.1971, 0.461, 0.984], ["O", 0.6967, 0.7502, 0.0813], ["O", 0.4881, 0.448, 0.0243], ["O", 0.9095, 0.059, 0.3463], ["O", 0.054, 0.8302, 0.704], ["O", 0.9231, 0.4229, 0.3698], ["O", 0.0327, 0.1814, 0.1774], ["O", 0.8736, 0.6153, 0.5222], ["O", 0.5845, 0.2389, 0.1393], ["O", 0.5707, 0.6194, 0.252], ["O", 0.3137, 0.6373, 0.9345], ["Al", 0.1975, 0.8539, 0.2084], ["Al", 0.9393, 0.4891, 0.2432], ["O", 0.0777, 0.5525, 0.9973], ["Al", 0.0798, 0.6554, 0.108], ["Al", 0.7192, 0.3977, 0.6626], ["Al", 0.7717, 0.8297, 0.7177], ["Ba", 0.1514, 0.1806, 0.8312], ["Al", 0.1688, 0.0335, 0.5264], ["O", 0.3433, 0.0788, 0.7538], ["Ba", 0.008, 0.2546, 0.5256], ["O", 0.7638, 0.066, 0.8568], ["Al", 0.367, 0.1665, 0.6384], ["Al", 0.2844, 0.4512, 0.2603], ["O", 0.4119, 0.9136, 0.4008], ["O", 0.7019, 0.5055, 0.4209], ["O", 0.4847, 0.6841, 0.0368], ["Al", 0.04, 0.0661, 0.2798], ["Al", 0.2565, 0.3974, 0.7009], ["O", 0.225, 0.8942, 0.5515], ["Al", 0.916, 0.2494, 0.1163], ["O", 0.006, 0.0136, 0.8531], ["O", 0.8093, 0.2225, 0.2122], ["O", 0.203, 0.7991, 0.341], ["Al", 0.1696, 0.7786, 0.6337], ["O", 0.9643, 0.751, 0.082], ["Al", 0.7638, 0.6533, 0.6125], ["O", 0.7038, 0.1067, 0.6038], ["O", 0.5567, 0.8514, 0.2093], ["O", 0.8865, 0.9907, 0.0553], ["Al", 0.2591, 0.5977, 0.5092], ["Al", 0.4271, 0.7339, 0.9039], ["Al", 0.6803, 0.2772, 0.2497], ["Al", 0.5698, 0.7192, 0.1505], ["Al", 0.5672, 0.089, 0.1178], ["Al", 0.7965, 0.0906, 0.7106], ["O", 0.4616, 0.0669, 0.218], ["O", 0.6954, 0.7831, 0.5971], ["Al", 0.8372, 0.4806, 0.4717], ["Al", 0.3191, 0.5984, 0.7799], ["Al", 0.3047, 0.8251, 0.4413], ["O", 0.8955, 0.197, 0.7375], ["O", 0.6761, 0.8475, 0.8259], ["O", 0.2561, 0.1545, 0.1624], ["O", 0.6511, 0.4147, 0.2166], ["O", 0.8344, 0.697, 0.7381], ["O", 0.8486, 0.3964, 0.5919], ["O", 0.0581, 0.053, 0.6195], ["O", 0.1818, 0.3486, 0.2607], ["O", 0.1578, 0.3235, 0.0144], ["O", 0.6131, 0.3301, 0.5894], ["O", 0.7259, 0.3483, 0.8041], ["O", 0.8403, 0.5828, 0.0112], ["O", 0.6793, 0.2024, 0.3817], ["Ba", 0.0108, 0.5577, 0.7088], ["Al", 0.6872, 0.5413, 0.2821], ["O", 0.8514, 0.9513, 0.6891], ["Ba", 0.3417, 0.1918, 0.3558], ["Al", 0.8925, 0.0649, 0.9334], ["Al", 0.86, 0.2949, 0.8415], ["O", 0.4177, 0.3841, 0.2517], ["O", 0.6854, 0.033, 0.2264], ["Ba", 0.5268, 0.263, 0.851], ["Ba", 0.508, 0.5238, 0.5094], ["O", 0.1841, 0.7526, 0.1065], ["O", 0.2663, 0.0293, 0.9603], ["O", 0.4551, 0.1003, 0.0085], ["O", 0.6395, 0.9789, 0.0368], ["O", 0.9354, 0.3984, 0.1207], ["O", 0.1225, 0.3602, 0.6682], ["O", 0.4636, 0.646, 0.7904], ["O", 0.1377, 0.0674, 0.3863], ["O", 0.4822, 0.1431, 0.5476], ["Al", 0.8277, 0.6888, 0.1168], ["Al", 0.3336, 0.0572, 0.0921], ["O", 0.3209, 0.9235, 0.1718], ["O", 0.8936, 0.2132, 0.972], ["Ba", 0.9891, 0.746, 0.3914], ["O", 0.8201, 0.5895, 0.2336], ["Al", 0.395, 0.5631, 0.0371], ["O", 0.9405, 0.4131, 0.8686], ["Al", 0.4436, 0.9299, 0.2614], ["Al", 0.6974, 0.9001, 0.1554], ["Al", 0.5189, 0.3781, 0.1491], ["Al", 0.6492, 0.9752, 0.8904], ["O", 0.3575, 0.708, 0.5104], ["O", 0.0645, 0.9339, 0.2058], ["O", 0.2527, 0.1494, 0.5519], ["O", 0.8258, 0.8382, 0.2158], ["O", 0.3637, 0.2997, 0.7031], ["Al", 0.401, 0.0198, 0.8793], ["Ba", 0.5133, 0.9152, 0.6287], ["O", 0.2346, 0.7129, 0.7452], ["Al", 0.7808, 0.1048, 0.3073], ["Al", 0.1606, 0.2599, 0.148], ["Ba", 0.6759, 0.6114, 0.8749]]}, "structure_after_r2scan": {"lattice_angstrom": [[12.296, 0.215, 0.019], [0.215, 11.942, 0.094], [0.019, 0.094, 11.62]], "sites_fractional": [["Al", 0.616, 0.2016, 0.5315], ["O", 0.5468, 0.0472, 0.8161], ["Al", 0.9342, 0.8911, 0.1394], ["O", 0.3116, 0.5216, 0.6409], ["O", 0.6806, 0.5502, 0.6485], ["O", 0.4231, 0.8705, 0.886], ["O", 0.0363, 0.5915, 0.23], ["Al", 0.9446, 0.4845, 0.9916], ["O", 0.2839, 0.5145, 0.3919], ["Al", 0.9982, 0.9629, 0.7194], ["O", 0.1354, 0.6656, 0.545], ["Ba", 0.1849, 0.8497, 0.909], ["O", 0.277, 0.5051, 0.1097], ["O", 0.2584, 0.4699, 0.8478], ["Al", 0.1938, 0.459, 0.9877], ["O", 0.692, 0.7455, 0.086], ["O", 0.4801, 0.4408, 0.0177], ["O", 0.9032, 0.0516, 0.3446], ["O", 0.054, 0.8289, 0.7084], ["O", 0.9335, 0.4184, 0.3727], ["O", 0.0299, 0.1842, 0.1827], ["O", 0.8689, 0.6137, 0.5091], ["O", 0.5801, 0.2341, 0.143], ["O", 0.5769, 0.6194, 0.2693], ["O", 0.3177, 0.6483, 0.937], ["Al", 0.1931, 0.8537, 0.2069], ["Al", 0.9402, 0.4894, 0.2437], ["O", 0.0752, 0.5527, 0.9945], ["Al", 0.0715, 0.6595, 0.1033], ["Al", 0.7187, 0.4049, 0.6603], ["Al", 0.7793, 0.8345, 0.7101], ["Ba", 0.153, 0.1753, 0.831], ["Al", 0.1706, 0.0355, 0.5316], ["O", 0.3508, 0.0583, 0.7397], ["Ba", 0.0176, 0.2611, 0.5294], ["O", 0.7645, 0.0676, 0.8585], ["Al", 0.3657, 0.1641, 0.6376], ["Al", 0.2838, 0.4474, 0.2604], ["O", 0.4037, 0.9149, 0.4037], ["O", 0.708, 0.4789, 0.4145], ["O", 0.486, 0.6723, 0.0449], ["Al", 0.0325, 0.0636, 0.2829], ["Al", 0.2595, 0.3994, 0.7088], ["O", 0.2219, 0.8936, 0.5535], ["Al", 0.9135, 0.2504, 0.1183], ["O", 0.0033, 0.0136, 0.8617], ["O", 0.8039, 0.2199, 0.2089], ["O", 0.203, 0.7988, 0.343], ["Al", 0.1678, 0.7793, 0.6354], ["O", 0.9581, 0.7563, 0.0783], ["Al", 0.765, 0.6586, 0.6035], ["O", 0.6964, 0.1041, 0.6076], ["O", 0.5519, 0.8473, 0.2132], ["O", 0.8817, 0.0048, 0.0681], ["Al", 0.2616, 0.5965, 0.5107], ["Al", 0.4343, 0.7315, 0.9074], ["Al", 0.6778, 0.2774, 0.2476], ["Al", 0.5691, 0.7136, 0.1571], ["Al", 0.5621, 0.0864, 0.1185], ["Al", 0.7966, 0.0928, 0.7083], ["O", 0.4534, 0.059, 0.2128], ["O", 0.7057, 0.794, 0.5857], ["Al", 0.8397, 0.4757, 0.4689], ["Al", 0.3254, 0.6013, 0.7814], ["Al", 0.3024, 0.8247, 0.4433], ["O", 0.8892, 0.1986, 0.7327], ["O", 0.6849, 0.8535, 0.82], ["O", 0.25, 0.1485, 0.1602], ["O", 0.6464, 0.4143, 0.2027], ["O", 0.836, 0.6972, 0.7309], ["O", 0.8493, 0.3979, 0.5973], ["O", 0.0676, 0.0562, 0.6332], ["O", 0.1872, 0.3449, 0.2625], ["O", 0.1532, 0.3234, 0.0145], ["O", 0.6133, 0.3325, 0.5982], ["O", 0.728, 0.3608, 0.8079], ["O", 0.8457, 0.5887, 0.0079], ["O", 0.677, 0.2031, 0.383], ["Ba", 0.0101, 0.5593, 0.7076], ["Al", 0.6905, 0.5321, 0.2778], ["O", 0.8586, 0.955, 0.6848], ["Ba", 0.3422, 0.1891, 0.3532], ["Al", 0.8896, 0.0698, 0.9371], ["Al", 0.8598, 0.3012, 0.837], ["O", 0.418, 0.3837, 0.2537], ["O", 0.6778, 0.0279, 0.235], ["Ba", 0.5346, 0.2689, 0.8457], ["Ba", 0.5107, 0.53, 0.4955], ["O", 0.1738, 0.7522, 0.1058], ["O", 0.2753, 0.031, 0.9533], ["O", 0.4541, 0.1036, 0.0051], ["O", 0.6376, 0.9775, 0.0383], ["O", 0.9352, 0.3983, 0.1208], ["O", 0.1293, 0.3666, 0.6738], ["O", 0.4679, 0.6389, 0.794], ["O", 0.1271, 0.0693, 0.3913], ["O", 0.4811, 0.1546, 0.5447], ["Al", 0.8268, 0.6919, 0.1179], ["Al", 0.3357, 0.0568, 0.0898], ["O", 0.3158, 0.9181, 0.1684], ["O", 0.8915, 0.218, 0.9705], ["Ba", 0.9919, 0.7486, 0.3935], ["O", 0.8179, 0.5839, 0.233], ["Al", 0.3915, 0.5589, 0.0353], ["O", 0.9403, 0.4149, 0.8636], ["Al", 0.4355, 0.923, 0.2598], ["Al", 0.69, 0.8954, 0.1618], ["Al", 0.5149, 0.3737, 0.1464], ["Al", 0.6529, 0.9783, 0.8884], ["O", 0.3575, 0.7027, 0.5052], ["O", 0.0585, 0.9312, 0.2079], ["O", 0.2527, 0.1503, 0.5504], ["O", 0.8211, 0.8343, 0.2142], ["O", 0.356, 0.2896, 0.7163], ["Al", 0.4099, 0.0195, 0.8753], ["Ba", 0.5226, 0.9254, 0.6238], ["O", 0.2456, 0.7191, 0.7425], ["Al", 0.7762, 0.1001, 0.3067], ["Al", 0.156, 0.2568, 0.1512], ["Ba", 0.6809, 0.6141, 0.8727]]}, "run_times": ["r²SCAN and HSE06 on the channel's crystal in our DFT code (8 atoms): 8 s on 16 vCPUs (Intel Xeon).", "melt and quench of the insulator on the channel with PET-MAD, 10 runs (288 atoms): 716 to 3,386 s each on 16 vCPUs (AMD EPYC, Intel Xeon).", "r²SCAN relaxation of the stack in our DFT code, 10 runs (384 atoms): 146 to 328 s each on 16 vCPUs (AMD EPYC, Intel Xeon).", "melt, quench and vibrations of the glass with PET-MAD, on its energy's gradient, 6 runs (120 atoms): 2,429 to 3,862 s each on 4 vCPUs (AMD EPYC, Intel Xeon).", "r²SCAN relaxation of the glass in our DFT code, 6 runs (120 atoms): 106 to 213 s each on 16 vCPUs (AMD EPYC, Intel Xeon).", "levels of the glass in our DFT code, once with HSE06 and twice with dielectric-dependent PBE0, 6 runs (120 atoms): 212 to 446 s each on 16 vCPUs (AMD EPYC)."]}